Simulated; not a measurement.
{"formula": "CoMnSe4", "space_group": "P2/m", "property": "one free layer's structure and bands, and the energy to peel it off the crystal", "method": {"name": "r²SCAN+rVV10", "program": "dft", "known_error": "Layers with moments or a Hubbard U are all but untested against measurement, and in our tests of r²SCAN+rVV10 on others its exfoliation energies lay within the wide scatter of measurements for three crystals and 35% under the one measurement for a fourth, and of gapless layers only graphene has been compared, whose work function it put 0.3 eV too low."}, "notes": ["Energies are for each Å² that the layer has in the crystal.", "The layer's values leave out spin–orbit coupling.", "The free layer keeps the order of spins that it has within the crystal, and no other was tried.", "r²SCAN can give a metal moments that the real one lacks, so the layer's may be false, and so may the bands that it has with them.", "The shortest contact between the crystal's layers is Se–Se.", "The layer was relaxed with about 14 Å of vacuum between its images, keeping its symmetry, and wasn't tested for distortions or unstable vibrations. Its cell is converged to about 0.3% by its stress, with any steps made between relaxations in fixed cells.", "The space group and the ground state are the bulk crystal's, as are the sizes of the errors in the later notes, though their warnings about the method hold for the layer too.", "The remaining notes are on the crystal's structure and ground state.", "Without a U, r²SCAN+rVV10 can turn an insulating sulfide or selenide with moments into a metal, as r²SCAN did GaV₄S₈ in our tests, though most such metals had no gap in HSE06 either.", "r²SCAN+rVV10 can give a metal moments that are too large, or that the real one lacks, and can choose the wrong order."], "caution": "Some of these results are doubtful; see the notes after them.", "structure": {"free_layer": {"layer_group_in_its_standard_setting": "p2/m11", "cell": {"a": 3.396, "b": 5.807, "gamma": 90.0}, "columns": ["element", "x", "y", "height_Å", "moment_within_its_sphere_μB"], "atoms": [["Co", 0.0, 0.0, 0.0, 0.07], ["Mn", 0.5, 0.5, 0.0, 3.06], ["Se", 0.0, 0.325, -1.446, -0.09], ["Se", 0.5, 0.8449, -1.399, -0.06], ["Se", 0.5, 0.1551, 1.399, -0.06], ["Se", 0.0, 0.675, 1.446, -0.09]], "relaxed_in": "r²SCAN+rVV10"}, "bulk_crystal": {"cell": {"a": 5.436, "b": 3.507, "c": 6.058, "beta": 90.32}, "sites": [["Co", "1a", 0, 0, 0], ["Mn", "1f", 0, 0.5, 0.5], ["Se", "2m", 0.2491, 0, 0.3247], ["Se", "2n", 0.2383, 0.5, 0.846]], "relaxed_in": "r²SCAN+rVV10", "starting_structure": "a calculated one from the Alexandria database"}}, "values": {"exfoliation_energy_meV_per_Å2": 24.1, "exfoliation_energy_meV_per_atom": 85, "exfoliation_energy_without_relaxing_the_layer_meV_per_Å2": 32.0, "layer_band_gap_eV": 0.0, "layer_states_at_fermi_level_per_eV_per_atom": 0.34, "layer_work_function_eV": 5.65, "layer_magnetic_order": "ferromagnetic", "layer_net_moment_μB_per_formula_unit": 2.85, "layer_thickness_between_outermost_nuclei_Å": 2.89, "layer_strain_when_freed_percent": {"least": -4.1, "greatest": -3.2}, "layer_spacing_in_the_crystal_Å": 5.44, "shortest_contact_between_layers_Å": 3.39}, "ground_state": {"method": "r²SCAN+rVV10", "program": "dft", "energy_above_hull_meV_per_atom": 45, "magnetic_order": "ferromagnetic"}, "notes_on_the_results": {"notes": ["The layer's energy falls unusually far as it relaxes. That may mean that its electrons have settled in another state than the crystal's, and then its values are false."]}, "run_times": {"this_property": ["r²SCAN+rVV10 single point, 11 runs (6 atoms, spin-polarised): from 14 s (144 k-points, cell with vacuum) to 56 s (1,728 k-points) on 16 vCPUs (AMD EPYC), summing to 7.3 min.", "r²SCAN+rVV10 relaxation in a fixed cell, 6 runs (6 atoms, 144 k-points, spin-polarised, cell with vacuum): from 13 s to 24 s (both of those: 4 steps) on 16 vCPUs (AMD EPYC), summing to 1.8 min.", "r²SCAN+rVV10 single point with band energies (6 atoms, 160 k-points, bands at 211 k-points, spin-polarised, cell with vacuum): 30 s on 16 vCPUs (AMD EPYC).", "Together these used 2.6 vCPU-hours."]}}